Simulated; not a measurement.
{"formula": "SrCrMnP2", "space_group": "I-4m2", "property": "magnetic ground state among collinear orders", "method": {"name": "r²SCAN", "program": "dft", "known_error": "On metals of V to Ni other than oxides and halides in our tests, it told rightly whether a magnet has a net moment or is an antiferromagnet in 82 of 96, made strong magnets' net moments 14% too large on average, and gave moments to 13 of 22 that have no magnetic order. Its competing phases and elements may have used any of our builds. Put on one zero, their energies agreed within 0.13 meV per atom in nine of ten, but about one magnetic run in fifty ended in another state."}, "notes": ["The moments are spins alone, and a site's is that within a sphere whose radius is about 0.4 of its atom's shortest bond.", "Plain r²SCAN's moments in the antiferromagnetic metals that we tested were about right where the measured ones are large, but 1 to 2 μB too high where those are about 2 μB or less. Plain r²SCAN also gives moments, small or large, to many metals that have no magnetic order."], "caution": "Some of these results are doubtful; see the notes after them.", "structure": {"cell": {"a": 4.006, "c": 12.001}, "sites": [["Sr", "2a", 0, 0, 0], ["Cr", "2c", 0, 0.5, 0.25], ["Mn", "2d", 0, 0.5, 0.75], ["P", "4e", 0, 0, 0.3605]], "relaxed_in": "r²SCAN", "starting_structure": "a calculated one from the Alexandria database"}, "values": {"magnetic_order": "antiferromagnetic", "kind_of_order_is_decided_in_this_method": true, "net_moment_μB_per_formula_unit": 0.0, "site_moments_μB": {"Cr": [2.88, -2.88], "Mn": [3.54, -3.54], "P": [0.06, -0.06]}, "list_of_orders": [{"order": "the ground state's order (spins opposed in all of the Cr–Mn pairs at 2.83 Å and none at 6.00 Å)", "energy_meV_per_magnetic_atom": -382}, {"order": "Cr opposed to Mn (spins opposed in all of the Cr–Mn pairs at 2.83 Å and all at 6.00 Å)", "energy_meV_per_magnetic_atom": -357}, {"order": "spins opposed in half of the Cr–Mn pairs at 2.83 Å and none at 6.00 Å", "energy_meV_per_magnetic_atom": -124}, {"order": "spins opposed in half of the Cr–Mn pairs at 2.83 Å and all at 6.00 Å", "energy_meV_per_magnetic_atom": -93}, {"order": "parallel spins (1.9 μB on Cr)", "energy_meV_per_magnetic_atom": 0}]}, "ground_state": {"method": "r²SCAN", "program": "dft", "energy_above_hull_meV_per_atom": 0}, "notes_on_the_results": {"notes": ["By their coarse meshes of k-points, the list's energies can be several meV off.", "Spins are opposed in all of the Cr–Mn pairs at 2.83 Å and in none of the Cr–Cr pairs at 4.01 Å. The spins form alternating (100) layers, 2.0 Å apart.", "This is the lowest state found from 23 collinear starts. The list's distances and energies, per Cr or Mn atom, are from rougher runs with fewer k-points, on one structure close to the final one. With the two compared states relaxed and with the full k-points, this state lies 271 meV per Cr or Mn atom below parallel spins. The list leaves out further states, from −0.7 up."]}}